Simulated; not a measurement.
{"property": "core-level binding energies and their shifts (XPS)", "molecule": "GaCl", "molecule_name": "gallium monochloride", "structure_from": "One conformer of a single free molecule, which r²SCAN+rVV10 in our DFT code relaxed from the learned potential OrbMol's. Some such vapours are largely dimers, and some of these compounds may never have been made.", "definition": "A binding energy is the energy that takes one electron out of that atom's core shell, with the other electrons relaxed and the nuclei held, as in the main line of an X-ray photoelectron spectrum (XPS). It counts from the vacuum level. A shift is this line less the other, so that a positive one is a higher binding energy. Its initial-state part is the change in the depth of the shell's Kohn–Sham level without a hole, and its final-state part is the rest, which is negative where the hole is better screened. Satellites, multiplets and vibrations are left out.", "method": "Plane-wave PAW DFT in VASP 6.6.1, in r²SCAN, HSE06, RPBE and PBEsol, all on that one structure, with a cutoff of 450 eV, real-space projectors, Gaussian smearing of 0.05 eV and a cube 13 Å wide, with the Coulomb kernel cut off. The PAW files are Ga_d and Cl_GW. Each energy is the difference of two self-consistent total energies, with and without the hole (ΔSCF). The hole is spherical and has no spin, and the rest of the core is frozen. The runs have no spin. The electron leaves the molecule. With a hole the bands' fillings are held, with few or no empty bands, so VASP's warnings of too few bands and of their order are expected. The energy is minimised until a step gains under 3 meV, or for at most 40 steps (twice, if those still gain over 30), in PBEsol from the ground state's orbitals, and then in each other functional from the last one's. That aims at the state which grows out of the ground state, though where the hole pulls an empty level down, electrons can drift into it. Charges are Bader's, from critic2, and count the hole's own. They're only a rough guide to a shift, since a hole makes its atom's basin swell, and the border between two atoms of one element moves easily.", "scale": "The calculation gives only differences, so each functional is made to match one measured line of each element, which no shift depends on: Ga 2p3/2 at 1116.4 eV from the Fermi level in gallium (as given by the X-Ray Data Booklet), with HSE06 made to match r²SCAN on GaMe3 gas instead; Cl 2p3/2 at 207.39 eV in HCl gas (as given by Beach, 1985). ", "known_errors": "Our lab check was on free molecules. r²SCAN missed 90 measured shifts between two gases or two atoms of one by 0.14 eV on average, or 7% of their mean size (HSE06 by 0.16 eV, RPBE by 0.21 eV and PBEsol by 0.17 eV), and by 0.8 at most, and had the right sign in 86 of the 86 of 0.2 eV or more. That met our own marks. It didn't cover all of this molecule's elements. The scale of Ga is set in a metallic crystal, and carries over to other materials less well. On such scales r²SCAN's binding energies of gases were off from measurements by -0.1 to +0.1 eV for Sn, -1.2 to -0.3 eV for Ti, -1.1 to -0.3 eV for Cr, +0.3 to +0.4 eV for Fe and +0.2 to +0.9 eV for Co (at most 0.3%), and no other element was tested. A distance between such a line and another element's has that error too, and shifts between like compounds should be surer. On the molecules by which we chose the PAW files, r²SCAN's shifts differed on average from those of all-electron PySCF, whose whole core relaxes, by 0.04 eV for Ga (2%; 4 molecules; 0.29 eV in the final-state part alone) and 0.09 eV for Cl (3%; 7 molecules; 0.03 eV in the final-state part alone). A line also depends on its structure: bonds 0.02 Å shorter moved one molecule's Hf 4f by 0.22 eV.", "second_code": "PySCF repeated the shifts on the same structures, also with a spherical hole that has no spin, but always in the line's own shell, and with the whole core relaxed. Its r²SCAN has all electrons, scalar relativity (X2C), and Dyall's triple-zeta basis, with its core functions on the hole's atom. That missed 84 of our check's measured shifts by 0.14 eV on average, or 7%, where VASP's r²SCAN missed them by 0.13.", "lines": [{"line": "Ga 2p3/2", "atom": "Ga1", "which_is": "Ga bonded to Cl", "atoms_like_it_with_itself": 1, "bond_lengths_ang": {"Cl": [2.2]}, "binding_energy_eV": {"r²SCAN": 1125.4, "HSE06": 1125.44, "RPBE": 1125.19, "PBEsol": 1125.31}, "shifts": [{"from": "free GaMe3's Ga bonded to 3 C", "eV": {"r²SCAN": 2.24, "HSE06": 2.29, "RPBE": 2.18, "PBEsol": 2.23}, "initial-state_part_in_r²SCAN_eV": 1.31, "final-state_part_in_r²SCAN_eV": 0.93}], "that_shift_in_PySCF": {"eV": {"r²SCAN": 2.15}}, "in_r²SCAN": {"bader_charge_without_and_with_the_hole_e": [0.63, 1.33]}}, {"line": "Cl 2p3/2", "atom": "Cl2", "which_is": "Cl bonded to Ga", "atoms_like_it_with_itself": 1, "bond_lengths_ang": {"Ga": [2.2]}, "binding_energy_eV": {"r²SCAN": 204.97, "HSE06": 204.89, "RPBE": 204.9, "PBEsol": 205.03}, "shifts": [{"from": "free HCl's Cl bonded to H", "eV": {"r²SCAN": -2.42, "HSE06": -2.5, "RPBE": -2.49, "PBEsol": -2.36}, "initial-state_part_in_r²SCAN_eV": -1.07, "final-state_part_in_r²SCAN_eV": -1.35}], "that_shift_in_PySCF": {"eV": {"r²SCAN": -2.38}}, "in_r²SCAN": {"bader_charge_without_and_with_the_hole_e": [-0.63, 0.1]}}], "agreement_of_the_functionals": {"shifts_whose_sign_they_agree_on": 2, "shifts_whose_sign_they_disagree_on": 0, "their_mean_span": "0.12 eV, or 5% of the shifts' mean size"}, "structure": {"about": "In Å. The atoms with lines are numbered.", "atoms": ["Ga1 0.00 0.00 0.00", "Cl2 -0.99 1.12 1.62"]}, "run_times": ["a molecule's ground state and core hole in PySCF, in r²SCAN, 2 runs (2 atoms): 24 to 37 s each on 16 vCPUs (AMD EPYC)."]}